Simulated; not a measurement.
{"subject": "A step of wet etching: the Si–N bond of Si(NH₂)₂(OH)–NHSiH₃, attacked in water by H₃O⁺ (hydrolysis), with 2 further water molecules", "context": "The cluster is a free molecule that stands for one site of silicon nitride, with no lattice to hold it. The etchant is met in acid baths. Clusters and etchants are crossed systematically, so this needn't be a workable etch, and one step's rate isn't a film's etch rate.", "cluster_smiles": "N[Si:1](N)(O)[NH:2][SiH3]", "etchant_smiles": "[OH3+:3]", "numbered_atoms": "1 is the centre, 2 leaves it, and 3 or an atom like it attacks. Protons on N, O, S and halogens are free to move, so the names are of the starting forms.", "total_charge": 1, "method": {"search": "A learned potential (OrbMol-v2), with a correction for the solvent that we fitted to DFT, searched at random for the complexes, intermediates and saddles, with protons passing directly or by way of the other molecules. It kept only paths on which the named etchant breaks the named bond, though a water may bind the centre too, and which leave the cluster's other bonds whole. So an attack by another of the molecules, on another bond or on a capping group may be faster. Most of that search ran on a quicker network that we taught to copy the potential, which then refined the lowest. All structures are closed shells, so no path by way of radicals, or of the solid's own electrons and holes, was searched.", "structures_and_vibrations": "B3LYP-D4 in PySCF, in a C-PCM continuum of water with SMD's radii (but at least 2 Å for metals), then converged the lowest candidates, followed each saddle downhill to both its ends by relaxations in short steps, and gave the vibrations, by differences of its forces. Its basis is def2-SVP on H to F, and def2-TZVP on heavier atoms without the main groups' f functions, with diffuse functions on N, chalcogens and halogens. Every structure, vibration and energy here is from DFT or beyond. ", "energies": "Final energies are single points by PySCF, in the def2-TZVPD basis with density fitting, in SMD's continuum of water at 25 °C, with SMD18's radii for Br and I and at least 2 Å for each metal. Elements past Kr have def2's scalar-relativistic core potentials, and there is no other relativity, no spin–orbit coupling and no counterpoise correction. The second continuum is C-PCM, with 1.2 times the van der Waals radii (1.32 Å for H, and at least 2.4 Å for metals) and no surface tensions. The values in a vacuum are on the same structures. There most ions with two or more negative charges don't bind their last electrons, which only the basis holds in. CCSD(T) is a composite estimate of its basis limit in a vacuum, with ωB97M-V's solvation energy added: Hartree–Fock in quadruple zeta, MP2's correlation extrapolated from triple and quadruple zeta (both by PySCF), and Psi4's DLPNO-CCSD(T) less its local MP2 in triple zeta, with its normal cut-offs, but for a tight one on pairs and looser ones on triples. The bases are jun-cc-pV(n+d)Z for H, B to F and Al to Cl, cc-pwCVnZ for the d block, and aug-cc-pwCVnZ less its highest diffuse shell for the heavier p block, with core potentials from Cu on. The d block's outer cores and the heavier p block's d shells are correlated, and other cores are frozen. On 14 small reactions of ours, the local approximation was 0.014 eV (0.6% of their mean size) from canonical CCSD(T) on average, and at most 0.04 eV (3%), and bound every complex a little too weakly.", "charges_and_bond_orders": "Charges, Wiberg's bond orders (both in intrinsic atomic orbitals) and frontier levels are ωB97M-V's in SMD. Atoms are numbered by their lines in that point's own structure, and angles are in degrees.", "free_energies": "A free energy adds to each method's energy the zero-point and thermal terms of a rigid rotor and harmonic oscillator, with Grimme's free-rotor entropy for soft modes, at 1 mol/L. Each state is the lowest arrangement that was found for it, with no symmetry number or entropy of conformers, so values are for one bond. Changes of conformer and of hydrogen bonds, the moves of protons away from an intermediate's centre or within the reactants' and products' complexes, and a metal's uptake of water are all taken to be fast.", "barriers_and_rates": "The barrier is the largest rise in free energy along the path, from the separate reactants, their complex, or any intermediate that is reached before that rise's top. B3LYP-D4, with estimated thermal terms, judges which minima off the path are so reached. But where such a minimum seemed deep enough to raise the barrier, and its way in lay within about 30 kJ/mol of that top, ωB97M-V at 25 °C settles it for all methods. Every method's barrier is along the path that is lowest by ωB97M-V, which needn't be its own lowest. Rates are Eyring's, with no tunnelling or recrossing. The continuum is that of pure water at 25 °C at every temperature, which is a rough stand-in for a hot or concentrated bath, and its own entropy is counted in the energy. Bringing molecules together costs a gas's entropy here, so a barrier from the separate reactants probably grows too fast with temperature, by roughly 15 kJ/mol in 100 K, and these rates give no reliable activation energy."}, "known_errors": "These calculations missed their check against measurements, in every method. On 31 measured rates of molecules in water, ωB97M-V's barriers are 13 kJ/mol (17%) off on average, which is over a hundredfold in rate. It orders 49 of 53 clearly different pairs of molecules' rates rightly, but its differences are about as far off as the measured ones are large. Against 19 etch rates of Si, Ge and their compounds, each taken as one site's barrier, it's 27 kJ/mol (30%) off, and orders only 16 of 21 clear pairs rightly, so it doesn't predict selectivities. Its 22 activation energies are 30 kJ/mol (51%) too low on average. No molecule tested an oxidation, fluoride's attack on Si, or any bond of Si or Ge but Si–O, and nothing tested HfO₂, ZrO₂, a low-k film or any III–V compound but AlN. For Si–N bonds, ωB97M-V's barriers are 38 kJ/mol (40%) too low on average against six etch rates of silicon nitride, and they wrongly make it faster than silica in dilute HF. Water's own path also runs in such a bath, so a barrier above water's doesn't mean that this etchant slows the step. In our own tests, three new searches in place of the one, with an earlier and less thorough way of following them up, moved 102 barriers by 4 kJ/mol (6%) on average, 13 of them by over 10, and by at most 26. Converging and vibrating the structures again in a triple-zeta basis on every atom moved 21 smaller cases' barriers by 1.2 kJ/mol (1.4%) on average, and by at most 4. The forces leave out the grid's response. Adding it, on a finer grid, moved 34 structures' free energies by 0.3 kJ/mol on average (0.4% of a typical barrier), and by at most 3.", "separate_reactants": {"about": "The zero of every level is the cluster alone at 1 mol/L, and the etchant together with its waters at 1 mol/L, each in the continuum.", "cluster": {"centre": "Si2", "centre's_charge": 1.8, "centre's_neighbours": [{"atoms": "Si2–N5", "group": "NH(Si), which leaves", "length_ang": 1.723, "bond_order": 0.75, "charge": -1.21, "hydrogen_bonds_accepted": 0}, {"atoms": "Si2–N1", "group": "NH₂", "length_ang": 1.705, "bond_order": 0.84, "charge": -1.05, "hydrogen_bonds_accepted": 0, "angle_from_the_leaving_atom": 107}, {"atoms": "Si2–N3", "group": "NH₂", "length_ang": 1.713, "bond_order": 0.81, "charge": -1.06, "hydrogen_bonds_accepted": 0, "angle_from_the_leaving_atom": 121}, {"atoms": "Si2–O4", "group": "OH", "length_ang": 1.667, "bond_order": 0.7, "charge": -0.92, "hydrogen_bonds_accepted": 0, "angle_from_the_leaving_atom": 100}], "highest_filled_eV": -9.376, "lowest_empty_eV": 0.776}, "etchant_with_its_waters": {"molecules": "H₃O⁺ + 2 H₂O", "highest_filled_eV": -12.399}}, "mechanism": "associative: the centre takes a new group, and the bond breaks afterwards", "lowest_path_found": [{"point": "the reactants' complex", "molecules": "Si₂H₁₀N₃O⁺ + 3 H₂O", "free_energy_at_25_C_kJ_per_mol": {"ωB97M-V": -28.0, "PBE0-D3(BJ)": -36.2, "r²SCAN-D4": -32.9, "LC-ωPBE-D3(BJ)": -29.6, "CCSD(T)": -29.9, "ωB97M-V in C-PCM": -38.1}, "energy_without_thermal_terms_by_ωB97M-V_kJ_per_mol": -92.4, "centre": "Si2", "centre's_charge": 1.84, "centre's_neighbours": [{"atoms": "Si2–N5", "group": "NH(Si), which leaves", "length_ang": 1.694, "bond_order": 0.83, "charge": -1.2, "hydrogen_bonds_accepted": 0}, {"atoms": "Si2–N1", "group": "NH₂", "length_ang": 1.711, "bond_order": 0.82, "charge": -1.02, "hydrogen_bonds_accepted": 1, "angle_from_the_leaving_atom": 118}, {"atoms": "Si2–N3", "group": "NH₃", "length_ang": 1.841, "bond_order": 0.54, "charge": -0.81, "hydrogen_bonds_accepted": 0, "angle_from_the_leaving_atom": 108}, {"atoms": "Si2–O4", "group": "OH", "length_ang": 1.613, "bond_order": 0.83, "charge": -0.92, "hydrogen_bonds_accepted": 0, "angle_from_the_leaving_atom": 107}]}, {"point": "saddle 1", "what": "Between the two ends of its descents, Si2–O9 forms.", "unstable_mode_per_cm": "77i", "that_mode_mostly_changes": ["Si2–O9"], "free_energy_at_25_C_kJ_per_mol": {"ωB97M-V": -11.6, "PBE0-D3(BJ)": -11.6, "r²SCAN-D4": -11.0, "LC-ωPBE-D3(BJ)": -11.4, "CCSD(T)": -10.1, "ωB97M-V in C-PCM": -20.2}, "energy_without_thermal_terms_by_ωB97M-V_kJ_per_mol": -78.1, "centre": "Si2", "centre's_charge": 1.81, "centre's_neighbours": [{"atoms": "Si2–N5", "group": "NH(Si), which leaves", "length_ang": 1.701, "bond_order": 0.8, "charge": -1.2, "hydrogen_bonds_accepted": 0}, {"atoms": "Si2–N1", "group": "NH₂", "length_ang": 1.707, "bond_order": 0.83, "charge": -1.01, "hydrogen_bonds_accepted": 1, "angle_from_the_leaving_atom": 120}, {"atoms": "Si2–N3", "group": "NH₃", "length_ang": 1.881, "bond_order": 0.51, "charge": -0.77, "hydrogen_bonds_accepted": 0, "angle_from_the_leaving_atom": 103}, {"atoms": "Si2–O4", "group": "OH", "length_ang": 1.639, "bond_order": 0.77, "charge": -0.89, "hydrogen_bonds_accepted": 0, "angle_from_the_leaving_atom": 114}, {"atoms": "Si2–O9", "group": "OH₂", "length_ang": 2.462, "bond_order": 0.16, "charge": -0.76, "hydrogen_bonds_accepted": 0, "angle_from_the_leaving_atom": 86}]}, {"point": "intermediate 1", "what": "an adduct", "molecules": "Si₂H₁₂N₃O₂⁺ + 2 H₂O", "free_energy_at_25_C_kJ_per_mol": {"ωB97M-V": -21.8, "PBE0-D3(BJ)": -23.9, "r²SCAN-D4": -25.3, "LC-ωPBE-D3(BJ)": -24.9, "CCSD(T)": -20.2, "ωB97M-V in C-PCM": -26.2}, "energy_without_thermal_terms_by_ωB97M-V_kJ_per_mol": -99.0, "centre": "Si2", "centre's_charge": 1.78, "centre's_neighbours": [{"atoms": "Si2–N5", "group": "NH(Si), which leaves", "length_ang": 1.724, "bond_order": 0.77, "charge": -1.19, "hydrogen_bonds_accepted": 0}, {"atoms": "Si2–N1", "group": "NH₂", "length_ang": 1.735, "bond_order": 0.78, "charge": -1.01, "hydrogen_bonds_accepted": 1, "angle_from_the_leaving_atom": 121}, {"atoms": "Si2–N3", "group": "NH₃", "length_ang": 1.944, "bond_order": 0.46, "charge": -0.77, "hydrogen_bonds_accepted": 0, "angle_from_the_leaving_atom": 93}, {"atoms": "Si2–O4", "group": "OH", "length_ang": 1.663, "bond_order": 0.73, "charge": -0.91, "hydrogen_bonds_accepted": 0, "angle_from_the_leaving_atom": 119}, {"atoms": "Si2–O9", "group": "OH₂", "length_ang": 1.945, "bond_order": 0.38, "charge": -0.7, "hydrogen_bonds_accepted": 0, "angle_from_the_leaving_atom": 88}]}, {"point": "saddle 2", "what": "Between the two ends of its descents, H19 moves from O7 to N1, H20 moves from O9 to O8 and H25 moves from O8 to O7.", "unstable_mode_per_cm": "615i", "that_mode_mostly_changes": ["O7–H25", "O8–H25"], "free_energy_at_25_C_kJ_per_mol": {"ωB97M-V": -9.3, "PBE0-D3(BJ)": -19.1, "r²SCAN-D4": -25.2, "LC-ωPBE-D3(BJ)": -15.2, "CCSD(T)": -5.7, "ωB97M-V in C-PCM": -12.9}, "energy_without_thermal_terms_by_ωB97M-V_kJ_per_mol": -82.0, "centre": "Si2", "centre's_charge": 1.77, "centre's_neighbours": [{"atoms": "Si2–N5", "group": "NH(Si), which leaves", "length_ang": 1.734, "bond_order": 0.76, "charge": -1.18, "hydrogen_bonds_accepted": 0}, {"atoms": "Si2–N1", "group": "NH₂", "length_ang": 1.768, "bond_order": 0.7, "charge": -0.99, "hydrogen_bonds_accepted": 1, "angle_from_the_leaving_atom": 122}, {"atoms": "Si2–N3", "group": "NH₃", "length_ang": 2.014, "bond_order": 0.41, "charge": -0.77, "hydrogen_bonds_accepted": 0, "angle_from_the_leaving_atom": 90}, {"atoms": "Si2–O4", "group": "OH", "length_ang": 1.684, "bond_order": 0.7, "charge": -0.92, "hydrogen_bonds_accepted": 0, "angle_from_the_leaving_atom": 121}, {"atoms": "Si2–O9", "group": "OH", "length_ang": 1.781, "bond_order": 0.54, "charge": -0.86, "hydrogen_bonds_accepted": 1, "angle_from_the_leaving_atom": 94}], "other_changing_bonds": [{"atoms": "N1–H19", "length_ang": 1.632, "bond_order": 0.19}, {"atoms": "O7–H19", "length_ang": 1.04, "bond_order": 0.65}, {"atoms": "O7–H25", "length_ang": 1.242, "bond_order": 0.39}, {"atoms": "O8–H20", "length_ang": 1.03, "bond_order": 0.65}, {"atoms": "O8–H25", "length_ang": 1.181, "bond_order": 0.45}, {"atoms": "O9–H20", "length_ang": 1.548, "bond_order": 0.18}]}, {"point": "intermediate 2", "what": "an adduct", "molecules": "Si₂H₁₂N₃O₂⁺ + 2 H₂O", "free_energy_at_25_C_kJ_per_mol": {"ωB97M-V": -76.6, "PBE0-D3(BJ)": -79.1, "r²SCAN-D4": -80.9, "LC-ωPBE-D3(BJ)": -80.7, "CCSD(T)": -79.9, "ωB97M-V in C-PCM": -79.6}, "energy_without_thermal_terms_by_ωB97M-V_kJ_per_mol": -158.4, "centre": "Si2", "centre's_charge": 1.8, "centre's_neighbours": [{"atoms": "Si2–N5", "group": "NH(Si), which leaves", "length_ang": 1.749, "bond_order": 0.71, "charge": -1.18, "hydrogen_bonds_accepted": 1}, {"atoms": "Si2–N1", "group": "NH₃", "length_ang": 1.969, "bond_order": 0.44, "charge": -0.76, "hydrogen_bonds_accepted": 0, "angle_from_the_leaving_atom": 92}, {"atoms": "Si2–N3", "group": "NH₃", "length_ang": 1.977, "bond_order": 0.44, "charge": -0.77, "hydrogen_bonds_accepted": 0, "angle_from_the_leaving_atom": 92}, {"atoms": "Si2–O4", "group": "OH", "length_ang": 1.647, "bond_order": 0.76, "charge": -0.93, "hydrogen_bonds_accepted": 0, "angle_from_the_leaving_atom": 118}, {"atoms": "Si2–O9", "group": "OH", "length_ang": 1.664, "bond_order": 0.73, "charge": -0.91, "hydrogen_bonds_accepted": 0, "angle_from_the_leaving_atom": 120}]}, {"point": "saddle 3", "what": "Between the two ends of its descents, Si2–O9 forms.", "unstable_mode_per_cm": "70i", "that_mode_mostly_changes": ["Si2–O9"], "free_energy_at_25_C_kJ_per_mol": {"ωB97M-V": -45.1, "PBE0-D3(BJ)": -38.7, "r²SCAN-D4": -43.7, "LC-ωPBE-D3(BJ)": -45.7, "CCSD(T)": -43.7, "ωB97M-V in C-PCM": -51.7}, "energy_without_thermal_terms_by_ωB97M-V_kJ_per_mol": -118.3, "note": "By ωB97M-V, with the thermal terms, it lies under a neighbouring minimum, and so is no barrier from that side.", "centre": "Si2", "centre's_charge": 1.78, "centre's_neighbours": [{"atoms": "Si2–N5", "group": "NH(Si), which leaves", "length_ang": 1.745, "bond_order": 0.7, "charge": -1.2, "hydrogen_bonds_accepted": 0}, {"atoms": "Si2–N1", "group": "NH₃", "length_ang": 1.944, "bond_order": 0.45, "charge": -0.75, "hydrogen_bonds_accepted": 0, "angle_from_the_leaving_atom": 98}, {"atoms": "Si2–N3", "group": "NH₃", "length_ang": 1.968, "bond_order": 0.45, "charge": -0.75, "hydrogen_bonds_accepted": 0, "angle_from_the_leaving_atom": 96}, {"atoms": "Si2–O4", "group": "OH", "length_ang": 1.703, "bond_order": 0.66, "charge": -0.93, "hydrogen_bonds_accepted": 0, "angle_from_the_leaving_atom": 98}, {"atoms": "Si2–O8", "group": "OH", "length_ang": 1.707, "bond_order": 0.65, "charge": -0.92, "hydrogen_bonds_accepted": 0, "angle_from_the_leaving_atom": 99}, {"atoms": "Si2–O9", "group": "OH₂", "length_ang": 2.304, "bond_order": 0.21, "charge": -0.74, "hydrogen_bonds_accepted": 0, "angle_from_the_leaving_atom": 179}], "other_imaginary_modes_counted_as_real_per_cm": ["49i"]}, {"point": "intermediate 3", "what": "an adduct", "molecules": "Si₂H₁₄N₃O₃⁺ + H₂O", "free_energy_at_25_C_kJ_per_mol": {"ωB97M-V": -41.5, "PBE0-D3(BJ)": -36.8, "r²SCAN-D4": -42.1, "LC-ωPBE-D3(BJ)": -43.4, "CCSD(T)": -40.1, "ωB97M-V in C-PCM": -50.7}, "energy_without_thermal_terms_by_ωB97M-V_kJ_per_mol": -123.2, "centre": "Si2", "centre's_charge": 1.77, "centre's_neighbours": [{"atoms": "Si2–N5", "group": "NH(Si), which leaves", "length_ang": 1.765, "bond_order": 0.69, "charge": -1.2, "hydrogen_bonds_accepted": 0}, {"atoms": "Si2–N1", "group": "NH₃", "length_ang": 1.956, "bond_order": 0.45, "charge": -0.75, "hydrogen_bonds_accepted": 0, "angle_from_the_leaving_atom": 95}, {"atoms": "Si2–N3", "group": "NH₃", "length_ang": 1.959, "bond_order": 0.45, "charge": -0.75, "hydrogen_bonds_accepted": 0, "angle_from_the_leaving_atom": 95}, {"atoms": "Si2–O4", "group": "OH", "length_ang": 1.719, "bond_order": 0.63, "charge": -0.92, "hydrogen_bonds_accepted": 0, "angle_from_the_leaving_atom": 96}, {"atoms": "Si2–O8", "group": "OH₂", "length_ang": 2.047, "bond_order": 0.32, "charge": -0.69, "hydrogen_bonds_accepted": 0, "angle_from_the_leaving_atom": 178}, {"atoms": "Si2–O9", "group": "OH", "length_ang": 1.735, "bond_order": 0.6, "charge": -0.9, "hydrogen_bonds_accepted": 1, "angle_from_the_leaving_atom": 98}]}, {"point": "saddle 4", "what": "Between the two ends of its descents, H15 moves from O7 to N5 and H25 moves from O8 to O7.", "unstable_mode_per_cm": "1074i", "that_mode_mostly_changes": ["O8–H25", "O7–H25", "N5–H15", "O7–H15"], "free_energy_at_25_C_kJ_per_mol": {"ωB97M-V": -16.1, "PBE0-D3(BJ)": -23.6, "r²SCAN-D4": -34.0, "LC-ωPBE-D3(BJ)": -26.6, "CCSD(T)": -10.7, "ωB97M-V in C-PCM": -22.2}, "energy_without_thermal_terms_by_ωB97M-V_kJ_per_mol": -91.1, "centre": "Si2", "centre's_charge": 1.75, "centre's_neighbours": [{"atoms": "Si2–N5", "group": "NH(Si), which leaves", "length_ang": 1.877, "bond_order": 0.57, "charge": -1.09, "hydrogen_bonds_accepted": 1}, {"atoms": "Si2–N1", "group": "NH₃", "length_ang": 1.992, "bond_order": 0.43, "charge": -0.76, "hydrogen_bonds_accepted": 0, "angle_from_the_leaving_atom": 89}, {"atoms": "Si2–N3", "group": "NH₃", "length_ang": 1.98, "bond_order": 0.44, "charge": -0.75, "hydrogen_bonds_accepted": 0, "angle_from_the_leaving_atom": 173}, {"atoms": "Si2–O4", "group": "OH", "length_ang": 1.727, "bond_order": 0.61, "charge": -0.93, "hydrogen_bonds_accepted": 0, "angle_from_the_leaving_atom": 95}, {"atoms": "Si2–O8", "group": "OH", "length_ang": 1.844, "bond_order": 0.47, "charge": -0.8, "hydrogen_bonds_accepted": 1, "angle_from_the_leaving_atom": 92}, {"atoms": "Si2–O9", "group": "OH", "length_ang": 1.728, "bond_order": 0.62, "charge": -0.95, "hydrogen_bonds_accepted": 0, "angle_from_the_leaving_atom": 96}], "other_changing_bonds": [{"atoms": "N5–H15", "length_ang": 1.445, "bond_order": 0.31}, {"atoms": "O7–H15", "length_ang": 1.119, "bond_order": 0.53}, {"atoms": "O7–H25", "length_ang": 1.18, "bond_order": 0.45}, {"atoms": "O8–H25", "length_ang": 1.242, "bond_order": 0.39}]}, {"point": "intermediate 4", "what": "an adduct", "molecules": "Si₂H₁₄N₃O₃⁺ + H₂O", "free_energy_at_25_C_kJ_per_mol": {"ωB97M-V": -86.7, "PBE0-D3(BJ)": -82.4, "r²SCAN-D4": -86.9, "LC-ωPBE-D3(BJ)": -92.2, "CCSD(T)": -87.0, "ωB97M-V in C-PCM": -90.4}, "energy_without_thermal_terms_by_ωB97M-V_kJ_per_mol": -172.6, "centre": "Si2", "centre's_charge": 1.78, "centre's_neighbours": [{"atoms": "Si2–N5", "group": "NH₂(Si), which leaves", "length_ang": 2.001, "bond_order": 0.42, "charge": -0.92, "hydrogen_bonds_accepted": 0}, {"atoms": "Si2–N1", "group": "NH₃", "length_ang": 1.969, "bond_order": 0.44, "charge": -0.76, "hydrogen_bonds_accepted": 0, "angle_from_the_leaving_atom": 175}, {"atoms": "Si2–N3", "group": "NH₃", "length_ang": 1.966, "bond_order": 0.45, "charge": -0.75, "hydrogen_bonds_accepted": 0, "angle_from_the_leaving_atom": 86}, {"atoms": "Si2–O4", "group": "OH", "length_ang": 1.738, "bond_order": 0.58, "charge": -0.91, "hydrogen_bonds_accepted": 1, "angle_from_the_leaving_atom": 89}, {"atoms": "Si2–O8", "group": "OH", "length_ang": 1.729, "bond_order": 0.62, "charge": -0.95, "hydrogen_bonds_accepted": 0, "angle_from_the_leaving_atom": 90}, {"atoms": "Si2–O9", "group": "OH", "length_ang": 1.724, "bond_order": 0.62, "charge": -0.92, "hydrogen_bonds_accepted": 0, "angle_from_the_leaving_atom": 92}]}, {"point": "saddle 5", "what": "Between the two ends of its descents, Si2–N5 breaks.", "unstable_mode_per_cm": "113i", "that_mode_mostly_changes": ["Si2–N5"], "free_energy_at_25_C_kJ_per_mol": {"ωB97M-V": -70.3, "PBE0-D3(BJ)": -63.3, "r²SCAN-D4": -69.9, "LC-ωPBE-D3(BJ)": -69.6, "CCSD(T)": -68.5, "ωB97M-V in C-PCM": -76.6}, "energy_without_thermal_terms_by_ωB97M-V_kJ_per_mol": -149.2, "centre": "Si2", "centre's_charge": 1.82, "centre's_neighbours": [{"atoms": "Si2–N5", "group": "NH₂(Si), which leaves", "length_ang": 2.562, "bond_order": 0.17, "charge": -0.98, "hydrogen_bonds_accepted": 0}, {"atoms": "Si2–N1", "group": "NH₃", "length_ang": 1.947, "bond_order": 0.46, "charge": -0.75, "hydrogen_bonds_accepted": 0, "angle_from_the_leaving_atom": 84}, {"atoms": "Si2–N3", "group": "NH₃", "length_ang": 1.949, "bond_order": 0.46, "charge": -0.76, "hydrogen_bonds_accepted": 0, "angle_from_the_leaving_atom": 85}, {"atoms": "Si2–O4", "group": "OH", "length_ang": 1.68, "bond_order": 0.69, "charge": -0.93, "hydrogen_bonds_accepted": 0, "angle_from_the_leaving_atom": 81}, {"atoms": "Si2–O8", "group": "OH", "length_ang": 1.688, "bond_order": 0.66, "charge": -0.94, "hydrogen_bonds_accepted": 0, "angle_from_the_leaving_atom": 179}, {"atoms": "Si2–O9", "group": "OH", "length_ang": 1.699, "bond_order": 0.67, "charge": -0.93, "hydrogen_bonds_accepted": 0, "angle_from_the_leaving_atom": 79}]}, {"point": "the products' complex", "molecules": "SiH₉N₂O₃⁺ + SiH₅N + H₂O", "free_energy_at_25_C_kJ_per_mol": {"ωB97M-V": -122.3, "PBE0-D3(BJ)": -121.2, "r²SCAN-D4": -128.6, "LC-ωPBE-D3(BJ)": -123.8, "CCSD(T)": -126.9, "ωB97M-V in C-PCM": -129.8}, "energy_without_thermal_terms_by_ωB97M-V_kJ_per_mol": -195.2, "centre": "Si2", "centre's_charge": 1.85, "centre's_neighbours": [{"atoms": "Si2–N5", "group": "NH₂(Si), which leaves", "length_ang": 3.985, "bond_order": 0, "charge": -1.0, "hydrogen_bonds_accepted": 1}, {"atoms": "Si2–N1", "group": "NH₃", "length_ang": 1.952, "bond_order": 0.44, "charge": -0.76, "hydrogen_bonds_accepted": 0}, {"atoms": "Si2–N3", "group": "NH₃", "length_ang": 1.973, "bond_order": 0.44, "charge": -0.76, "hydrogen_bonds_accepted": 0}, {"atoms": "Si2–O4", "group": "OH", "length_ang": 1.666, "bond_order": 0.71, "charge": -0.92, "hydrogen_bonds_accepted": 0}, {"atoms": "Si2–O8", "group": "OH", "length_ang": 1.644, "bond_order": 0.75, "charge": -0.94, "hydrogen_bonds_accepted": 0}, {"atoms": "Si2–O9", "group": "OH", "length_ang": 1.651, "bond_order": 0.74, "charge": -0.94, "hydrogen_bonds_accepted": 0}]}], "another_path": {"mechanism": "associative: the centre takes a new group, and the bond breaks afterwards", "points": ["the reactants' complex", "saddle 1", "intermediate 1", {"point": "saddle 6", "what": "Between the two ends of its descents, H19 moves from O7 to O8, H23 moves from O8 to N5 and H25 moves from O4 to O7.", "unstable_mode_per_cm": "493i", "that_mode_mostly_changes": ["O7–H19", "O8–H19"], "free_energy_at_25_C_kJ_per_mol": {"ωB97M-V": -2.0, "PBE0-D3(BJ)": -9.4, "r²SCAN-D4": -15.0, "LC-ωPBE-D3(BJ)": -8.2, "CCSD(T)": 1.9, "ωB97M-V in C-PCM": -3.7}, "energy_without_thermal_terms_by_ωB97M-V_kJ_per_mol": -74.5, "centre": "Si2", "centre's_charge": 1.76, "centre's_neighbours": [{"atoms": "Si2–N5", "group": "NH(Si), which leaves", "length_ang": 1.781, "bond_order": 0.66, "charge": -1.15, "hydrogen_bonds_accepted": 1}, {"atoms": "Si2–N1", "group": "NH₂", "length_ang": 1.716, "bond_order": 0.83, "charge": -1.04, "hydrogen_bonds_accepted": 0, "angle_from_the_leaving_atom": 123}, {"atoms": "Si2–N3", "group": "NH₃", "length_ang": 2.014, "bond_order": 0.41, "charge": -0.77, "hydrogen_bonds_accepted": 0, "angle_from_the_leaving_atom": 89}, {"atoms": "Si2–O4", "group": "OH", "length_ang": 1.772, "bond_order": 0.55, "charge": -0.86, "hydrogen_bonds_accepted": 1, "angle_from_the_leaving_atom": 89}, {"atoms": "Si2–O9", "group": "OH", "length_ang": 1.686, "bond_order": 0.69, "charge": -0.92, "hydrogen_bonds_accepted": 0, "angle_from_the_leaving_atom": 114}], "other_changing_bonds": [{"atoms": "O4–H25", "length_ang": 1.582, "bond_order": 0.17}, {"atoms": "N5–H23", "length_ang": 1.693, "bond_order": 0.16}, {"atoms": "O7–H19", "length_ang": 1.254, "bond_order": 0.38}, {"atoms": "O7–H25", "length_ang": 1.02, "bond_order": 0.67}, {"atoms": "O8–H19", "length_ang": 1.171, "bond_order": 0.46}, {"atoms": "O8–H23", "length_ang": 1.028, "bond_order": 0.67}]}, {"point": "intermediate 5", "what": "an adduct", "molecules": "Si₂H₁₂N₃O₂⁺ + 2 H₂O", "free_energy_at_25_C_kJ_per_mol": {"ωB97M-V": -59.4, "PBE0-D3(BJ)": -59.1, "r²SCAN-D4": -61.5, "LC-ωPBE-D3(BJ)": -61.1, "CCSD(T)": -61.5, "ωB97M-V in C-PCM": -68.1}, "energy_without_thermal_terms_by_ωB97M-V_kJ_per_mol": -138.2, "centre": "Si2", "centre's_charge": 1.79, "centre's_neighbours": [{"atoms": "Si2–N5", "group": "NH₂(Si), which leaves", "length_ang": 1.994, "bond_order": 0.43, "charge": -0.93, "hydrogen_bonds_accepted": 0}, {"atoms": "Si2–N1", "group": "NH₂", "length_ang": 1.733, "bond_order": 0.78, "charge": -1.02, "hydrogen_bonds_accepted": 1, "angle_from_the_leaving_atom": 90}, {"atoms": "Si2–N3", "group": "NH₃", "length_ang": 1.963, "bond_order": 0.45, "charge": -0.77, "hydrogen_bonds_accepted": 0, "angle_from_the_leaving_atom": 178}, {"atoms": "Si2–O4", "group": "OH", "length_ang": 1.665, "bond_order": 0.72, "charge": -0.9, "hydrogen_bonds_accepted": 0, "angle_from_the_leaving_atom": 86}, {"atoms": "Si2–O7", "group": "OH", "length_ang": 1.654, "bond_order": 0.73, "charge": -0.94, "hydrogen_bonds_accepted": 0, "angle_from_the_leaving_atom": 92}]}, {"point": "saddle 7", "what": "Between the two ends of its descents, Si2–N5 breaks.", "unstable_mode_per_cm": "21i", "that_mode_mostly_changes": ["Si2–N5"], "free_energy_at_25_C_kJ_per_mol": {"ωB97M-V": -40.9, "PBE0-D3(BJ)": -41.9, "r²SCAN-D4": -45.1, "LC-ωPBE-D3(BJ)": -40.5, "CCSD(T)": -38.5, "ωB97M-V in C-PCM": -49.0}, "energy_without_thermal_terms_by_ωB97M-V_kJ_per_mol": -107.2, "centre": "Si2", "centre's_charge": 1.87, "centre's_neighbours": [{"atoms": "Si2–N5", "group": "NH₂(Si), which leaves", "length_ang": 2.949, "bond_order": 0.08, "charge": -1.01, "hydrogen_bonds_accepted": 0}, {"atoms": "Si2–N1", "group": "NH₂", "length_ang": 1.707, "bond_order": 0.81, "charge": -1.02, "hydrogen_bonds_accepted": 1, "angle_from_the_leaving_atom": 80}, {"atoms": "Si2–N3", "group": "NH₃", "length_ang": 1.857, "bond_order": 0.53, "charge": -0.78, "hydrogen_bonds_accepted": 0, "angle_from_the_leaving_atom": 173}, {"atoms": "Si2–O4", "group": "OH", "length_ang": 1.608, "bond_order": 0.83, "charge": -0.92, "hydrogen_bonds_accepted": 0, "angle_from_the_leaving_atom": 81}, {"atoms": "Si2–O9", "group": "OH", "length_ang": 1.629, "bond_order": 0.79, "charge": -0.89, "hydrogen_bonds_accepted": 0, "angle_from_the_leaving_atom": 78}]}, "the products' complex"]}, "net_reaction": {"about": "That bond's reaction with the neutral reagent, between separate molecules in the continuum with no explicit water, each at 1 mol/L but for water, which is pure. Against eight measured equilibria, ωB97M-V's net reactions are 28 kJ/mol (109%) too favourable for the four in which HF replaces a borate's OH, and 6 (47%) off on average for the rest.", "smiles": "N[Si](N)(O)N[SiH3] + O >> N[SiH3] + N[Si](N)(O)O", "free_energy_at_25_C_kJ_per_mol": {"ωB97M-V": -39.7, "PBE0-D3(BJ)": -37.1, "r²SCAN-D4": -42.0, "LC-ωPBE-D3(BJ)": -36.2, "CCSD(T)": -38.1, "ωB97M-V in C-PCM": -42.7}, "energy_without_thermal_terms_by_ωB97M-V_kJ_per_mol": -24.9}, "other_saddles_or_held_points": {"about": "These are the structures' own B3LYP-D4 energies, with no thermal terms, above the reactants' complex. None is on the paths above.", "list": [{"between": ["the products' complex", "an adduct"], "is_a_saddle": true, "energy_kJ_per_mol": 18.9, "changing_bonds_ang": ["Si–N 2.54"]}, {"between": ["intermediate 2", "an adduct"], "is_a_saddle": true, "energy_kJ_per_mol": 34.8, "changing_bonds_ang": ["O–H 1.50", "N–H 1.42", "O–H 1.04", "O–H 1.46", "O–H 1.06", "O–H 1.14"]}, {"between": ["intermediate 5", "an adduct"], "is_a_saddle": true, "energy_kJ_per_mol": 35.8, "changing_bonds_ang": ["N–H 1.48", "O–H 1.10"]}, {"between": ["intermediate 5", "intermediate 2"], "is_a_saddle": true, "energy_kJ_per_mol": 36.1, "changing_bonds_ang": ["N–H 1.46", "O–H 1.47", "O–H 1.05", "O–H 1.11"]}]}, "starts_in_the_search": 11433, "doubts": ["Some of these results are doubtful; see the notes after them."], "series": ["Si–NHSiH₃, with NH₂ or OH on the centre, in which what changes is the number of OH groups on the centre", "Si(NH₂)₂(OH)–NHSiH₃ with each etchant"], "structures_ang": {"the separate cluster": ["N -0.468 0.579 2.081", "Si -0.015 0.574 0.437", "N 1.290 1.677 0.331", "O -1.118 1.071 -0.710", "N 0.180 -1.072 -0.034", "Si -0.251 -1.839 -1.521", "H -0.494 1.441 2.620", "H -1.112 -0.114 2.453", "H 1.650 1.953 -0.581", "H 2.042 1.643 1.017", "H -1.260 2.024 -0.802", "H 0.674 -1.667 0.631", "H -1.722 -1.955 -1.709", "H 0.326 -3.207 -1.509", "H 0.279 -1.109 -2.703"], "the reactants' complex": ["N 1.400 -0.444 -0.973", "Si 0.701 -0.089 0.549", "N 0.205 1.668 0.315", "O -0.650 -0.906 0.879", "N 1.689 -0.180 1.922", "Si 1.274 -0.620 3.557", "O -1.483 2.025 -1.896", "O -0.739 -0.437 -2.870", "O -2.490 -1.333 -0.968", "H 1.819 -1.371 -1.075", "H 2.041 0.246 -1.371", "H 1.007 2.288 0.138", "H -0.256 2.040 1.155", "H -1.363 -1.071 0.193", "H 2.677 0.032 1.771", "H 2.364 -0.145 4.440", "H -0.008 0.020 3.940", "H 1.124 -2.088 3.727", "H -0.465 1.812 -0.489", "H -1.310 1.184 -2.380", "H -2.424 1.993 -1.663", "H -0.501 -0.723 -3.764", "H 0.083 -0.498 -2.318", "H -2.721 -2.272 -1.036", "H -1.971 -1.130 -1.783"], "saddle 1": ["N 0.741 -1.468 0.404", "Si -0.122 -0.368 -0.576", "N 0.684 -0.833 -2.211", "O 0.341 1.200 -0.702", "N -1.773 -0.632 -0.886", "Si -2.928 0.427 -1.636", "O 2.998 -0.071 1.519", "O 1.276 1.594 2.854", "O -0.822 0.343 1.675", "H 0.355 -1.699 1.318", "H 1.129 -2.303 -0.035", "H 1.705 -0.712 -2.208", "H 0.329 -0.256 -2.984", "H 0.121 1.791 0.033", "H -2.169 -1.460 -0.437", "H -2.246 1.175 -2.720", "H -4.031 -0.393 -2.192", "H -3.510 1.414 -0.689", "H 2.283 -0.573 1.054", "H -1.599 0.922 1.657", "H 0.503 -1.810 -2.476", "H -0.128 0.834 2.187", "H 1.387 1.466 3.808", "H 3.493 0.372 0.813", "H 1.981 1.042 2.431"], "intermediate 1": ["N -1.372 1.257 0.002", "Si -0.300 0.314 -0.984", "N 0.392 1.917 -1.840", "O -0.782 -0.225 -2.481", "N 1.253 -0.149 -0.398", "Si 1.927 -1.720 -0.118", "O -0.326 1.261 2.635", "O -1.026 -1.352 2.388", "O -1.001 -1.306 -0.168", "H -1.585 2.214 -0.277", "H -2.226 0.812 0.336", "H -0.334 2.423 -2.360", "H 1.125 1.689 -2.520", "H -1.080 -1.140 -2.577", "H 1.954 0.591 -0.371", "H 3.403 -1.558 -0.093", "H 1.510 -2.327 1.172", "H 1.567 -2.675 -1.197", "H -0.612 1.381 1.690", "H -1.854 -1.649 -0.482", "H 0.802 2.591 -1.183", "H -0.713 -0.437 2.618", "H -0.339 -1.953 2.716", "H 0.634 1.392 2.626", "H -1.020 -1.353 0.863"], "saddle 2": ["N 1.137 -0.876 -0.188", "Si -0.229 0.165 -0.604", "N 0.350 0.067 -2.530", "O 0.097 1.806 -0.790", "N -1.773 -0.488 -1.051", "Si -2.959 -1.188 -0.005", "O 2.961 0.483 1.177", "O 1.208 0.994 2.755", "O -0.651 0.296 1.122", "H 0.942 -1.503 0.594", "H 1.541 -1.441 -0.935", "H 0.303 -0.877 -2.926", "H 1.315 0.392 -2.650", "H -0.010 2.328 0.017", "H -1.971 -0.619 -2.042", "H -3.574 -0.197 0.918", "H -4.034 -1.740 -0.870", "H -2.422 -2.292 0.833", "H 2.338 -0.030 0.522", "H 0.411 0.698 2.173", "H -0.227 0.667 -3.127", "H -1.399 0.881 1.314", "H 1.246 0.399 3.523", "H 3.261 1.285 0.716", "H 2.136 0.789 2.053"], "intermediate 2": ["N -0.137 1.744 -0.236", "Si 0.026 -0.054 -1.024", "N 0.212 -1.787 -1.956", "O 1.671 0.008 -0.985", "N -0.804 -0.789 0.329", "Si -2.450 -0.520 0.842", "O 2.799 1.327 1.114", "O 0.924 -0.029 2.605", "O -0.853 0.573 -2.291", "H 0.388 2.428 -0.791", "H -1.101 2.087 -0.206", "H -0.685 -2.232 -2.181", "H 0.726 -1.696 -2.840", "H 2.127 0.561 -0.302", "H -0.559 -1.777 0.448", "H -2.618 -1.062 2.211", "H -2.710 0.939 0.840", "H -3.446 -1.175 -0.047", "H 2.208 0.874 1.765", "H 0.406 0.514 3.218", "H 0.741 -2.462 -1.394", "H -1.073 0.011 -3.047", "H 0.290 -0.289 1.897", "H 3.692 1.004 1.309", "H 0.225 1.803 0.721"], "saddle 3": ["N 0.922 -0.987 1.728", "Si -0.087 -0.076 0.338", "N -0.712 0.720 -1.349", "O 0.726 1.381 0.680", "N -1.538 0.240 1.254", "Si -2.901 -0.790 1.426", "O 2.524 1.650 -2.402", "O -0.455 -1.640 -0.240", "O 1.856 -0.459 -0.840", "H 1.872 -1.227 1.429", "H 1.007 -0.404 2.564", "H -1.602 0.328 -1.672", "H -0.866 1.723 -1.212", "H 1.688 1.381 0.607", "H 3.473 1.807 -2.530", "H -2.592 -2.081 2.102", "H -3.913 -0.080 2.253", "H -3.534 -1.138 0.124", "H 0.470 -1.861 2.011", "H -0.855 -1.722 -1.115", "H -0.049 0.632 -2.126", "H 2.161 0.278 -1.432", "H -1.571 1.118 1.769", "H 2.199 2.455 -1.967", "H 1.779 -1.246 -1.401"], "intermediate 3": ["N -1.490 0.710 -0.858", "Si 0.046 -0.116 0.028", "N 1.373 -0.966 1.192", "O -0.729 -1.619 -0.283", "N 1.071 -0.126 -1.409", "Si 1.095 -1.333 -2.629", "O -1.340 2.486 2.292", "O -1.092 -0.107 1.729", "O 0.519 1.430 0.657", "H -1.217 1.589 -1.308", "H -1.864 0.103 -1.592", "H 1.028 -1.160 2.137", "H 2.185 -0.352 1.296", "H -0.386 -2.407 0.158", "H -0.549 2.384 1.707", "H 2.107 -0.931 -3.646", "H -0.206 -1.495 -3.335", "H 1.476 -2.685 -2.134", "H -2.271 0.931 -0.233", "H -0.993 2.774 3.151", "H 1.724 -1.851 0.812", "H -1.886 -0.661 1.680", "H 1.731 0.638 -1.542", "H -1.351 0.784 2.093", "H 1.017 1.979 0.035"], "saddle 4": ["N 0.190 0.131 1.965", "Si 0.107 -0.631 0.126", "N -0.467 -2.288 1.046", "O -0.258 -1.311 -1.418", "N 0.628 1.039 -0.555", "Si 0.932 1.202 -2.276", "O -1.507 2.274 -0.011", "O -1.657 -0.099 0.225", "O 1.705 -1.265 0.303", "H 0.970 -0.279 2.488", "H 0.341 1.144 1.979", "H -1.436 -2.250 1.374", "H -0.409 -3.078 0.397", "H 0.434 -1.902 -1.745", "H -0.471 1.930 -0.260", "H 1.853 0.177 -2.827", "H 1.568 2.531 -2.481", "H -0.346 1.179 -3.022", "H -0.660 -0.032 2.513", "H -2.186 -0.480 -0.493", "H 0.116 -2.537 1.851", "H 2.392 -0.771 -0.164", "H 1.406 1.443 -0.025", "H -1.476 2.735 0.844", "H -1.769 1.137 0.167"], "intermediate 4": ["N 0.614 2.439 -0.561", "Si 0.384 0.499 -0.310", "N -1.379 0.657 -1.166", "O -0.457 0.790 1.183", "N -0.023 -1.452 -0.128", "Si 1.135 -2.396 0.885", "O -2.961 -0.174 1.519", "O 0.996 0.231 -1.904", "O 1.881 0.328 0.529", "H -0.054 2.997 -0.021", "H 0.544 2.736 -1.540", "H -2.140 0.331 -0.556", "H -1.630 1.614 -1.434", "H 0.133 0.829 1.948", "H -0.967 -1.577 0.258", "H 0.595 -3.777 0.938", "H 2.448 -2.415 0.216", "H 1.159 -1.829 2.243", "H 1.547 2.717 -0.242", "H -0.064 -1.866 -1.068", "H -1.422 0.106 -2.028", "H 2.685 0.313 -0.006", "H 1.891 -0.129 -1.959", "H -2.887 -1.128 1.674", "H -2.029 0.156 1.528"], "saddle 5": ["N -1.755 0.735 -1.492", "Si -0.035 0.903 -0.596", "N 1.520 0.920 0.579", "O 0.206 -0.713 -0.989", "N -1.249 -0.175 1.386", "Si -1.145 -1.928 1.428", "O 2.827 -1.551 -0.475", "O 0.753 1.635 -1.896", "O -0.569 2.276 0.250", "H -2.490 0.285 -0.937", "H -2.127 1.644 -1.787", "H 1.928 1.859 0.608", "H 2.258 0.272 0.274", "H 1.095 -1.086 -0.822", "H -2.212 0.171 1.347", "H 0.281 -2.319 1.461", "H -1.839 -2.474 0.242", "H -1.798 -2.491 2.643", "H -1.648 0.168 -2.339", "H 0.720 2.602 -1.892", "H 1.302 0.676 1.549", "H -1.511 2.360 0.445", "H -0.831 0.279 2.202", "H 3.366 -1.710 -1.266", "H 2.953 -2.339 0.078"], "the products' complex": ["N 1.276 2.157 -0.492", "Si 0.852 0.396 0.237", "N 0.454 -1.371 1.018", "O 1.191 1.042 1.735", "N -2.725 -1.288 -0.257", "Si -3.735 -0.985 1.137", "O 3.633 1.078 -2.333", "O -0.659 0.557 -0.392", "O 2.048 -0.350 -0.620", "H 2.232 2.461 -0.285", "H 1.166 2.197 -1.511", "H 0.169 -2.044 0.299", "H 1.279 -1.776 1.472", "H 1.107 0.488 2.523", "H -2.310 -2.223 -0.301", "H -4.925 -1.872 1.239", "H -2.892 -1.185 2.342", "H -4.194 0.421 1.057", "H 0.650 2.870 -0.105", "H -3.168 -1.108 -1.162", "H -0.293 -1.362 1.722", "H 2.610 0.170 -1.243", "H 4.411 0.571 -2.613", "H -1.358 -0.152 -0.308", "H 3.181 1.307 -3.160"], "saddle 6": ["N -0.573 -0.841 -2.370", "Si -0.609 -0.060 -0.842", "N -2.453 -0.824 -0.573", "O 1.010 0.640 -1.012", "N -0.083 -0.854 0.663", "Si 1.473 -1.663 0.741", "O 1.710 2.342 0.811", "O 0.288 1.198 2.394", "O -1.388 1.418 -0.613", "H 0.262 -0.867 -2.947", "H -1.315 -1.421 -2.749", "H -3.100 -0.498 -1.297", "H -2.479 -1.849 -0.593", "H 1.256 0.922 -1.905", "H -0.800 -1.416 1.125", "H 1.350 -2.729 1.768", "H 1.865 -2.288 -0.545", "H 2.545 -0.732 1.164", "H 0.997 1.827 1.705", "H -0.533 1.695 2.552", "H -2.860 -0.535 0.322", "H -0.793 2.179 -0.664", "H 0.049 0.397 1.795", "H 2.648 2.245 1.043", "H 1.531 1.713 0.027"], "intermediate 5": ["N 0.344 -1.110 1.366", "Si 0.351 0.498 0.720", "N -0.281 1.233 2.427", "O 1.691 1.486 0.715", "N 1.039 -0.192 -1.020", "Si 1.603 1.054 -2.208", "O -1.032 1.075 0.021", "O -1.841 -0.689 -1.905", "O -1.994 -2.374 0.248", "H -1.198 -1.977 0.686", "H 1.000 -1.797 0.997", "H 0.383 1.127 3.202", "H -0.488 2.235 2.353", "H 1.820 2.134 1.422", "H 1.818 -0.838 -0.835", "H 3.019 1.341 -1.917", "H 1.461 0.455 -3.554", "H 0.745 2.245 -2.083", "H 0.263 -1.244 2.373", "H -2.663 -0.555 -2.400", "H -1.156 0.788 2.726", "H -1.764 -3.305 0.106", "H 0.311 -0.774 -1.455", "H -2.035 -1.392 -1.236", "H -1.397 0.574 -0.747"], "saddle 7": ["N -0.005 1.280 -0.827", "Si 0.247 -0.346 -1.280", "N -0.962 -0.458 -2.685", "O -0.245 -1.464 -0.234", "N 2.395 -0.049 0.719", "Si 1.695 -0.299 2.295", "O -2.247 -1.036 1.417", "O -2.527 1.525 0.538", "O 1.555 -0.814 -2.130", "H -0.096 1.957 -1.588", "H 0.602 1.677 -0.112", "H -0.984 -1.401 -3.097", "H -1.926 -0.249 -2.390", "H -0.997 -1.306 0.415", "H 3.121 -0.724 0.470", "H 0.471 0.531 2.397", "H 2.592 0.075 3.424", "H 1.360 -1.735 2.423", "H -2.430 -0.081 1.221", "H -2.437 2.220 1.209", "H -0.747 0.187 -3.457", "H 2.410 -0.835 -1.676", "H 2.773 0.885 0.543", "H -1.958 -1.056 2.342", "H -1.660 1.514 0.061"]}, "notes_on_the_results": {"doubts": ["For saddle 7: the surface is so flat that the vibrations don't confirm it as a saddle."]}, "run_times": ["search by a learned potential (OrbMol-v2) plus a model of solvation (25 atoms): 668 s on 32 vCPUs (Intel Xeon).", "convergence of saddles, with the descents to their ends, by B3LYP-D4 in C-PCM water, in PySCF, 12 runs (25 atoms): 238 to 1,217 s each on 8 vCPUs (AMD EPYC, Intel Xeon).", "relaxation of the lowest candidates by B3LYP-D4 in C-PCM water, in PySCF, 8 runs (25 atoms): 32 to 434 s each on 8 vCPUs (AMD EPYC, Intel Xeon).", "vibrations by B3LYP-D4 in C-PCM water, in PySCF, 15 runs (15 to 25 atoms): 123 to 692 s each on 16 vCPUs (AMD EPYC, Intel Xeon).", "def2-TZVPD single points in PySCF, in four functionals in SMD water, and in ωB97M-V also in C-PCM and a vacuum, 22 runs (3 to 25 atoms): 18 to 725 s each on 4 vCPUs (AMD EPYC, Intel Xeon).", "search by a learned potential (OrbMol-v2) plus a model of solvation, 3 runs (10 to 15 atoms): 59 to 163 s each on 16 vCPUs (AMD EPYC, Intel Xeon).", "relaxation of the lowest candidates by B3LYP-D4 in C-PCM water, in PySCF, 5 runs (3 to 15 atoms): 17 to 186 s each on 4 vCPUs (AMD EPYC, Intel Xeon).", "vibrations by B3LYP-D4 in C-PCM water, in PySCF, 4 runs (3 to 11 atoms): 7 to 155 s each on 4 vCPUs (AMD EPYC).", "search by a learned potential (OrbMol-v2) plus a model of solvation, 2 runs (3 to 7 atoms): 10 to 22 s each on 4 vCPUs (AMD EPYC)."]}